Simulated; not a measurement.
{"formula": "Gd3CCl3", "space_group": "I4_132", "property": "optical response and colour of a metal", "method": {"name": "r²SCAN", "program": "dft", "known_error": "In our tests on 21 metals, its reflectance near 633 nm missed the measured one by 4 percentage points in the median, but by 19 to 28 in copper, TiN and AuAl₂, and in an earlier test by 38 in VN."}, "notes": ["The spectrum is that of independent particles, without local fields or spin–orbit coupling. The free electrons' damping isn't calculated, but taken as 0.1 eV. The transitions between bands are smeared by 0.1 eV, and their lifetimes, which would smooth peaks and dips, are left out.", "A reflectance is a flat surface's at normal incidence, and the colour is that of its mirror reflection in daylight. They and ε are means over polarisations. The film is free-standing and has that mean ε, and the sunlight is AM1.5G. The sphere is far smaller than the wavelength, and a value for a range is a mean over photon energy.", "The lowest plasmon is taken as the first energy at which ε₁ rises through zero with an ε₂ under 2, or under 5 if that zero is sharp. The strongest peak of energy loss can lie far higher. Over 8 eV ε₁ often grazes zero, so the plasmon can be many eV wide, and another zero could have counted. Its energy hasn't been tested against measurement.", "The remaining notes are on the crystal's structure and ground state.", "Without a U, r²SCAN can turn an insulating oxide or halide with moments into a metal.", "r²SCAN can choose the wrong magnetic order in a metal."], "caution": "Some of these results are doubtful; see the notes after them.", "values": {"unscreened_plasma_energy_of_free_electrons_eV": 1.52, "polarisation_of_plasmon_and_onset": "in the direction in which the crystal conducts best", "lowest_plasmon_eV": 12.95, "interband_onset_eV": null, "reflectance_percent": {"450 nm": 19, "550 nm": 19, "633 nm": 21, "650 nm": 23}, "permittivity_at_633_nm": {"ε1": 1.8, "ε2": 3.9}, "interband_ε2": {"0.5 eV": 14, "0.75 eV": 14, "1 eV": 19, "1.25 eV": 11, "1.5 eV": 7.2, "2 eV": 3.8, "3 eV": 4.0, "5 eV": 3.2}, "colour_CIELAB": {"L*": 51, "a*": 3, "b*": 0, "C*": 3}, "sunlight_absorbed_by_an_opaque_piece_percent": 68, "daylight_through_a_10_nm_film_percent": 68, "width_of_hyperbolic_range_eV": null, "absorption_of_a_small_sphere_in_water_um2_per_um3": {"400 to 700 nm": 18, "700 to 1350 nm": 14}, "mean_interband_ε2_from_800_to_2500_nm": 13}, "structure": {"cell": {"a": 10.79}, "sites": [["Gd", "24g", 0.125, 0.1073, 0.3573], ["C", "8a", 0.125, 0.125, 0.125], ["Cl", "24h", 0.125, 0.3823, 0.8677]], "relaxed_in": "r²SCAN", "starting_structure": "a measured one from the Crystallography Open Database"}, "ground_state": {"method": "r²SCAN", "program": "dft", "energy_above_hull_meV_per_atom": 0, "magnetic_order": "ferrimagnetic"}, "notes_on_the_results": {"notes": ["The free electrons' plasma energy is 1.52 eV (2.1 at 55° from b, 1.1 at 35° from a and 1.1 at 45° from c). The plasmon is given for light polarised in the direction in which the crystal conducts best. That polarisation's ε₁ first rises through zero at 0.75 eV, but with an ε₂ of 7.5 that is too damped to count as a plasmon. The lowest zero that is sharp, or has little loss, is the plasmon at 12.95 eV.", "Up to 8 eV, the mean ε₂ of the transitions between bands has a local peak of 19 at 1.0 eV. For light polarised in the direction in which the crystal conducts best, the ε₂ of the transitions between bands is already over 1 at 0.3 eV, the lowest energy that is looked at, so no onset is given. A clear window, in which it stays under 1 just above the plasmon, is looked for only where the plasmon lies under 5 eV.", "At 633 nm, depending on the polarisation, the reflectance runs from 19 to 22%, a contrast of 3 points.", "Between 0.5 and 5 eV, a small sphere of it in water absorbs with its most prominent peak at 3.76 eV, where its cross-section for each volume is 26 μm² per μm³ and ε is 2.7 + 3.4i for the polarisation that absorbs most. The sphere's plasmon needs ε₁ near −3.5 and a small ε₂.", "From 0.3 eV, the lowest energy that is looked at, to 0.75 eV, ε₁ is negative for one polarisation and positive for another, and that is the widest of several such stretches. But to count as hyperbolic it has to be larger in size than ε₂ in both, and no such range is 0.05 eV wide. Within that stretch it comes nearest at 0.62 eV, where ε is −7.1 + 8.3i at 55° from b and 12 + 15i at 35° from b.", "These are the figures of the magnetic order that is given, and can change much with that order. The plasma energy and colour can be far off if the moments are false. Its magnetic order, with its orbitals, has less symmetry than the structure, and so adds to any difference between polarisations. Domains, or warmth, would average that part out. r²SCAN misplaces the f levels of Gd, so the transitions from or to them are unreliable.", "The order of its spins splits polarisations that the structure makes alike, so its contrast between polarisations and any hyperbolic range may owe something to that order, and aren't given as values.", "The remaining notes are on the crystal's structure and ground state.", "Learned potentials relaxed some other structures of this formula and put them higher, and DFT didn't calculate them, so one may still be lower.", "Its opposed Gd moments are equal, as in an antiferromagnet, and it counts as ferrimagnetic only because the cell that was calculated lacks the symmetry that relates their sites in the structure that is given.", "In its magnetic order, a distortion shifts atoms by up to 0.03 Å, which is averaged out in the structure that is given."]}, "run_times": {"this_property": ["r²SCAN single point with independent-particle optics (28 atoms, 175 k-points, 480 bands, k·p interpolation between the k-points, spin-polarised): 13 min on 16 vCPUs (AMD EPYC)."]}}